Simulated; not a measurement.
{"formula": "GeSb2Te4", "space_group": "R-3m", "property": "band gap", "method": {"name": "HSE06, without phonons or spin–orbit coupling, but for the values that name the coupling", "program": "dft"}, "notes": ["HSE06's band edges were sought on its k-mesh, at points where the ground state's bands lie at or near their edges, and where its own levels pointed to a narrower gap. So a place that symmetry doesn't fix is usually taken from those bands, and is only rough.", "The change that spin–orbit coupling makes to the gap is from HSE06 made self-consistent with it.", "The gap with the coupling is the one to compare with measurement.", "In our tests on 16 gaps under 4 eV, HSE06 with the coupling was 0.2 eV narrower than measured on average, and it can be 1 eV narrower in an ionic crystal.", "Coordinates of k are in the reciprocal axes of the conventional cell."], "caution": "Some of these results are doubtful; see the notes after them.", "values": {"band_gap_eV": 0.52, "gap_type": "indirect", "valence_top_at": "zone-boundary point k = (0, 0, 1.5)", "conduction_bottom_at": "near k = (0, 0.06, 0.33)", "least_direct_gap_eV": 0.6, "least_direct_gap_at": "zone-boundary point k = (0, 0, 1.5)", "band_gap_with_spin_orbit_eV": 0.17, "gap_type_with_spin_orbit": "direct, or nearly so", "least_direct_gap_with_spin_orbit_eV": 0.17}, "structure": {"cell": {"a": 4.26, "c": 41.376}, "sites": [["Ge", "3a", 0, 0, 0], ["Sb", "6c", 0, 0, 0.4224], ["Te", "6c", 0, 0, 0.1302], ["Te", "6c", 0, 0, 0.2928]], "relaxed_in": "r²SCAN+rVV10", "starting_structure": "a calculated one from the Alexandria database"}, "ground_state": {"method": "r²SCAN+rVV10", "program": "dft", "energy_above_hull_meV_per_atom": 8, "band_gap_eV": 0.33, "band_gap_with_spin_orbit_eV": 0.0, "magnetic_order": "none"}, "notes_on_the_results": {"notes": ["At their nearest, the two edges' k-points lie 0.20 Å⁻¹ apart.", "In so narrow a gap the coupling may have inverted the bands, which this calculation doesn't check."], "on_the_method": {"known_error": "In our tests on 27 semiconductors to which it gave under 1 eV, HSE06 missed the measured gap by 0.2 eV on average."}}, "run_times": {"this_property": ["HSE06 single point with band energies (7 atoms, 100 k-points, bands at 8 k-points): 2.6 min on 16 vCPUs (Intel Xeon).", "HSE06+SOC single point with band energies, 4 runs (7 atoms, 100 k-points): from 3.2 min to 6.3 min (both of those: bands at 3 k-points) on 32 vCPUs (AMD EPYC), summing to 20 min.", "Together these used 11 vCPU-hours."]}}